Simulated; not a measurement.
{"formula": "C12H17NS", "space_group": "P2_1", "property": "refractive index and optical absorption", "method": {"name": "r²SCAN+rVV10 by independent particles, moved to HSE06's gap, without excitons, local fields, phonons or spin–orbit coupling", "program": "dft", "known_error": "In our tests on three crystals of molecules or rare-gas atoms the refractive index was 6 to 9% too high, partly because their relaxed cells are denser than the measured ones."}, "notes": ["Local fields, which are strong in a molecule or a molecular ion, would lower the index most along its bonds, and can halve the birefringence.", "The onsets rest on HSE06's gap, which is too narrow in such crystals, and leave out excitons, which lower a real edge and so take back much of that error, or reverse it. In our two tests, that gap lay 0.3 and 0.4 eV above the measured edge of absorption.", "Coordinates of k are in the reciprocal axes of the conventional cell.", "The remaining notes are on the crystal's structure and ground state.", "In a crystal of molecules, the gap in r²SCAN+rVV10 was typically 35 to 45% narrower than by G₀W₀ in our tests."], "structure": {"cell": {"a": 7.179, "b": 7.769, "c": 9.88, "beta": 102.66}, "sites": [["C", "2a", 0.0157, 0, 0.1221], ["C", "2a", 0.0975, 0.1627, 0.1376], ["C", "2a", 0.1094, 0.8644, 0.2008], ["C", "2a", 0.1148, 0.5578, 0.5492], ["C", "2a", 0.2664, 0.8221, 0.664], ["C", "2a", 0.2707, 0.1931, 0.2311], ["C", "2a", 0.2825, 0.8922, 0.293], ["C", "2a", 0.2901, 0.6286, 0.6491], ["C", "2a", 0.3624, 0.1108, 0.7595], ["C", "2a", 0.3672, 0.0556, 0.3096], ["C", "2a", 0.4121, 0.9195, 0.7728], ["C", "2a", 0.4184, 0.8569, 0.9196], ["H", "2a", -0.0139, 0.5878, 0.5862], ["H", "2a", 0.0257, 0.2701, 0.0783], ["H", "2a", 0.051, 0.7352, 0.1888], ["H", "2a", 0.1188, 0.4803, 0.9516], ["H", "2a", 0.1017, 0.6144, 0.4462], ["H", "2a", 0.1232, 0.418, 0.5396], ["H", "2a", 0.1268, 0.8428, 0.6897], ["H", "2a", 0.2238, 0.1305, 0.7859], ["H", "2a", 0.2595, 0.8815, 0.5626], ["H", "2a", 0.2777, 0.8703, 0.9442], ["H", "2a", 0.2999, 0.5666, 0.7505], ["H", "2a", 0.3553, 0.7863, 0.3543], ["H", "2a", 0.3521, 0.1557, 0.6532], ["H", "2a", 0.4291, 0.479, 0.5305], ["H", "2a", 0.468, 0.1889, 0.8291], ["H", "2a", 0.4613, 0.7221, 0.9327], ["H", "2a", 0.4799, 0.4323, 0.005], ["N", "2a", 0.4602, 0.5816, 0.5954], ["S", "2a", 0.3449, 0.4082, 0.262]], "relaxed_in": "r²SCAN+rVV10", "starting_structure": "a measured one from the Crystallography Open Database"}, "values": {"refractive_index_at_long_wavelengths": 1.75, "electronic_permittivity": 3.07, "refractive_index_at_589_nm": 1.79, "refractive_index_at_589_nm_by_polarisation": {"at 23° from c": 1.64, "along b": 1.85, "at 36° from a": 1.88}, "birefringence_at_long_wavelengths": 0.207, "birefringence_at_589_nm": 0.239, "abbe_number": 25, "onset_of_direct_absorption_at_1_per_μm_eV": 4.48, "onset_above_band_gap_eV": 0.03, "onset_of_direct_absorption_at_10_per_μm_eV": 4.5, "direct_absorption_at_589_nm_per_μm": 0, "efficiency_of_an_ideal_solar_cell_0.5_μm_thick_by_direct_absorption_percent": 0.0}, "ground_state": {"method": "r²SCAN+rVV10", "program": "dft", "energy_above_hull_meV_per_atom": 112, "magnetic_order": "none"}, "notes_on_the_results": {"notes": ["Every transition is moved up by 0.83 eV, which makes the least direct gap 4.48 eV, as in HSE06. The band gap in HSE06 is 4.45 eV, and without phonons nothing is absorbed between the two.", "The transition across r²SCAN+rVV10's least direct gap, at a point near k = (0.5, 0.42, −0.5), is weak: its Kane energy 2|p|²/m is 0.63 eV, as a mean over polarisations. Several states lie at each end, and the Kane energy is summed over those at one end. The first transition at that point whose mean Kane energy is 1 eV or more lies 0.42 eV higher. But absorption is strong just above that gap, so the transition across the least direct gap doesn't describe the edge.", "The polarisations' onsets lie close together: their spread, from where one reaches 1 per μm to where all do, is 0.07 eV.", "Up to 11 eV, the mean ε₂, smoothed by 0.1 eV, has peaks of 4.0 at 5.0 eV, 2.3 at 6.0 eV, 2.6 at 6.4 eV and 1.4 at 7.5 eV."]}, "run_times": {"this_property": ["HSE06 single point with band energies (62 atoms, 12 k-points, bands at 9 k-points): 41 s on 16 vCPUs (AMD EPYC).", "r²SCAN+rVV10 single point with independent-particle optics (62 atoms, 36 k-points, 215 bands, k·p interpolation between the k-points): 36 s on 16 vCPUs (AMD EPYC).", "r²SCAN+rVV10 single point with independent-particle optics (62 atoms, 36 k-points, 1 k-point for the optics, 90 empty bands): 59 s on 16 vCPUs (Intel Xeon).", "Together these used 36 vCPU-minutes."]}}